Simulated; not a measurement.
{"series": "Ions by the loss of CO from RuIₙ(CO)2, in the gas", "what_changes": "the number of I ligands, n", "about": "These values are gathered from the members' own records, and the series may have further members that aren't given here. A pair of members is compared in the methods that have both. The methods disagree on it if two put it in opposite orders, each by more than any stated margin, and it's otherwise too close to tell if one is within that margin. Signs are counted likewise. A percentage is null where the mean size is within the margin. Agreement between methods doesn't show that they're right.", "quantities": [{"quantity": "the threshold at 0 K of dissociative ionisation, in eV", "methods_and_checks": ["A threshold is the least energy that an electron has to bring for the parts at rest, with no barrier or resonance calculated, and a negative one means that the step gives out energy. Single points in PySCF, in a triple-zeta basis with diffuse functions (quadruple zeta for CCSD(T)), on ωB97X-D3(BJ) structures, with a shared spin–orbit shift and, unless the value is vertical, zero-point energy. A member may never have been made. Each ion has the lowest form that any start reached. Other isomers weren't searched for, and may lie lower. The check that follows covers only the members that are marked as within it. On 16 measured thresholds of dissociative ionisation (of halomethanes, three hydrides and three carbonyls), ωB97M-V is off by a mean of 0.25 eV (2.1%), which passes the limit of 3% that was set beforehand, as do its trends."], "members": [{"member": "e⁻ + Ru(CO)2 → Ru(CO)⁺ + CO + 2 e⁻", "note": "ωB97M-V is 0.51 eV from CCSD(T) for this value, so the main value is unsure. CCSD(T) is unsure, since its triples move it by 0.88 eV for this value.", "ωB97M-V": 8.92, "PBE0-D3(BJ)": 9.44, "r²SCAN-D4": 9.86, "B2GP-PLYP-D3(BJ)": 9.77, "CCSD(T)": 9.43}, {"member": "e⁻ + RuI(CO)2 → RuI(CO)⁺ + CO + 2 e⁻", "ωB97M-V": 10.06, "PBE0-D3(BJ)": 10.36, "r²SCAN-D4": 10.54, "B2GP-PLYP-D3(BJ)": 10.45, "CCSD(T)": 10.19}, {"member": "e⁻ + RuI2(CO)2 → RuI2(CO)⁺ + CO + 2 e⁻", "note": "The methods disagree on the spin of RuI2(CO)⁺: the quartet is lower in PBE0-D3(BJ) and r²SCAN-D4, by up to 0.07 eV. The relaxed RuI2(CO)⁺ is taken as the doublet in every method.", "ωB97M-V": 10.29, "PBE0-D3(BJ)": 10.48, "r²SCAN-D4": 10.53, "B2GP-PLYP-D3(BJ)": 10.33, "CCSD(T)": 10.26}], "agreement": {"margin": 0.05, "all methods": {"on_each_member's_sign": {"agree": 3, "disagree": 0}, "on_each_pair's_order": {"agree": 2, "disagree": 1}}, "PBE0-D3(BJ) against ωB97M-V": {"on_each_member's_sign": {"agree": 3, "disagree": 0}, "on_each_pair's_order": {"agree": 3, "disagree": 0}, "mean_difference": 0.337, "mean_absolute_difference_as_percent_of_the_mean_size": 3.5, "mean_absolute_difference_in_changes_between_members_as_percent_of_their_mean_size": 24.1}, "r²SCAN-D4 against ωB97M-V": {"on_each_member's_sign": {"agree": 3, "disagree": 0}, "on_each_pair's_order": {"agree": 2, "disagree": 0, "too_close_to_tell": 1}, "mean_difference": 0.553, "mean_absolute_difference_as_percent_of_the_mean_size": 5.7, "mean_absolute_difference_in_changes_between_members_as_percent_of_their_mean_size": 51.1}, "B2GP-PLYP-D3(BJ) against ωB97M-V": {"on_each_member's_sign": {"agree": 3, "disagree": 0}, "on_each_pair's_order": {"agree": 2, "disagree": 1}, "mean_difference": 0.427, "mean_absolute_difference_as_percent_of_the_mean_size": 4.4, "mean_absolute_difference_in_changes_between_members_as_percent_of_their_mean_size": 59.1}, "CCSD(T) against ωB97M-V": {"on_each_member's_sign": {"agree": 3, "disagree": 0}, "on_each_pair's_order": {"agree": 3, "disagree": 0}, "mean_difference": 0.203, "mean_absolute_difference_as_percent_of_the_mean_size": 2.3, "mean_absolute_difference_in_changes_between_members_as_percent_of_their_mean_size": 39.4}}}, {"quantity": "the threshold at 0 K of dissociative attachment, with the electron on what remains, in eV", "methods_and_checks": ["A threshold is the least energy that an electron has to bring for the parts at rest, with no barrier or resonance calculated, and a negative one means that the step gives out energy. Single points in PySCF, in a triple-zeta basis with diffuse functions (quadruple zeta for CCSD(T)), on ωB97X-D3(BJ) structures, with a shared spin–orbit shift and, unless the value is vertical, zero-point energy. A member may never have been made. Each ion has the lowest form that any start reached. Other isomers weren't searched for, and may lie lower. Thresholds of attachment aren't checked against measurements."], "members": [{"member": "e⁻ + Ru(CO)2 → Ru(CO)⁻ + CO", "note": "In the reference determinant of CCSD(T), Ru(CO)⁻ is a mixture of spins (⟨S²⟩ is 1.14, against 0.75 for a pure doublet), which makes CCSD(T) and B2GP-PLYP-D3(BJ) less sure.", "ωB97M-V": 0.61, "PBE0-D3(BJ)": 0.82, "r²SCAN-D4": 0.86, "B2GP-PLYP-D3(BJ)": 1.01, "CCSD(T)": 0.57}, {"member": "e⁻ + RuI(CO)2 → RuI(CO)⁻ + CO", "ωB97M-V": -0.63, "PBE0-D3(BJ)": -0.33, "r²SCAN-D4": -0.18, "B2GP-PLYP-D3(BJ)": -0.47, "CCSD(T)": -0.58}, {"member": "e⁻ + RuI2(CO)2 → RuI2(CO)⁻ + CO", "ωB97M-V": -1.75, "PBE0-D3(BJ)": -1.28, "r²SCAN-D4": -1.11, "B2GP-PLYP-D3(BJ)": -1.32, "CCSD(T)": -1.6}], "agreement": {"margin": 0.05, "all methods": {"on_each_member's_sign": {"agree": 3, "disagree": 0}, "on_each_pair's_order": {"agree": 3, "disagree": 0}}, "PBE0-D3(BJ) against ωB97M-V": {"on_each_member's_sign": {"agree": 3, "disagree": 0}, "on_each_pair's_order": {"agree": 3, "disagree": 0}, "mean_difference": 0.327, "mean_absolute_difference_as_percent_of_the_mean_size": 32.8, "mean_absolute_difference_in_changes_between_members_as_percent_of_their_mean_size": 11.0}, "r²SCAN-D4 against ωB97M-V": {"on_each_member's_sign": {"agree": 3, "disagree": 0}, "on_each_pair's_order": {"agree": 3, "disagree": 0}, "mean_difference": 0.447, "mean_absolute_difference_as_percent_of_the_mean_size": 44.8, "mean_absolute_difference_in_changes_between_members_as_percent_of_their_mean_size": 16.5}, "B2GP-PLYP-D3(BJ) against ωB97M-V": {"on_each_member's_sign": {"agree": 3, "disagree": 0}, "on_each_pair's_order": {"agree": 3, "disagree": 0}, "mean_difference": 0.33, "mean_absolute_difference_as_percent_of_the_mean_size": 33.1, "mean_absolute_difference_in_changes_between_members_as_percent_of_their_mean_size": 11.4}, "CCSD(T) against ωB97M-V": {"on_each_member's_sign": {"agree": 3, "disagree": 0}, "on_each_pair's_order": {"agree": 3, "disagree": 0}, "mean_difference": 0.0533, "mean_absolute_difference_as_percent_of_the_mean_size": 8.0, "mean_absolute_difference_in_changes_between_members_as_percent_of_their_mean_size": 8.1}}}]}